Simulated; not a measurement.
{"formula": "C5H3NOS", "space_group": "P2_1/c", "property": "refractive index and optical absorption", "method": {"name": "r²SCAN+rVV10 by independent particles, moved to HSE06's gap, without excitons, local fields, phonons or spin–orbit coupling", "program": "dft", "known_error": "In our tests on three crystals of molecules or rare-gas atoms the refractive index was 6 to 9% too high, partly because their relaxed cells are denser than the measured ones."}, "notes": ["Local fields, which are strong in a molecule or a molecular ion, would lower the index most along its bonds, and can halve the birefringence, though they hardly changed a carbonate's.", "The onsets rest on HSE06's gap, which is too narrow in such crystals, and leave out excitons, which lower a real edge and so take back much of that error, or reverse it. In our two tests, that gap lay 0.3 and 0.4 eV above the measured edge of absorption.", "The remaining notes are on the crystal's structure and ground state.", "In a crystal of molecules, the gap in r²SCAN+rVV10 was typically 35 to 45% narrower than by G₀W₀ in our tests."], "values": {"refractive_index_at_long_wavelengths": 1.86, "electronic_permittivity": 3.46, "refractive_index_at_589_nm": 1.94, "refractive_index_at_589_nm_by_polarisation": {"nearly perpendicular to the bc plane": 1.52, "at 9° from c": 1.97, "along b": 2.25}, "birefringence_at_long_wavelengths": 0.627, "birefringence_at_589_nm": 0.726, "abbe_number": 14, "onset_of_direct_absorption_at_1_per_μm_eV": 3.62, "onset_above_band_gap_eV": 0.06, "onset_of_direct_absorption_at_10_per_μm_eV": 3.87, "direct_absorption_at_589_nm_per_μm": 0, "efficiency_of_an_ideal_solar_cell_0.5_μm_thick_by_direct_absorption_percent": 0.8}, "structure": {"cell": {"a": 7.378, "b": 8.233, "c": 10.589, "beta": 124.04}, "sites": [["C", "4e", 0.2188, 0.1655, 0.4302], ["C", "4e", 0.2489, 0.6163, 0.0153], ["C", "4e", 0.2574, 0.1546, 0.5735], ["C", "4e", 0.2581, 0.7144, 0.5263], ["C", "4e", 0.2757, 0.5071, 0.1233], ["H", "4e", 0.2025, 0.2266, 0.8669], ["H", "4e", 0.2671, 0.1169, 0.1109], ["H", "4e", 0.3078, 0.5413, 0.2326], ["O", "4e", 0.2772, 0.2201, 0.1617], ["N", "4e", 0.2648, 0.5739, 0.534], ["S", "4e", 0.2032, 0.5207, 0.855]], "relaxed_in": "r²SCAN+rVV10", "starting_structure": "a measured one from the Crystallography Open Database"}, "ground_state": {"method": "r²SCAN+rVV10", "program": "dft", "energy_above_hull_meV_per_atom": 338, "magnetic_order": "none"}, "notes_on_the_results": {"notes": ["Every transition is moved up by 0.78 eV, which makes the least direct gap 3.59 eV, as in HSE06. The band gap in HSE06 is 3.55 eV, and without phonons nothing is absorbed between the two.", "The transition across r²SCAN+rVV10's least direct gap, at Γ, is forbidden or nearly so: its Kane energy 2|p|²/m is under 0.01 eV. The first transition at that point whose mean Kane energy is 1 eV or more lies 1.30 eV higher.", "Some polarisation reaches 1 per μm at 3.61 eV, and at 3.69 eV all of them do, a spread of 0.08 eV. The first polarisation lies along b and the last nearly perpendicular to the bc plane, 90° apart.", "Up to 11 eV, the mean ε₂, smoothed by 0.1 eV, has 7 peaks, of which the lowest in energy and the most prominent are 6.0 at 4.0 eV, 6.8 at 5.0 eV, 2.9 at 7.1 eV and 4.6 at 8.7 eV."]}, "run_times": {"this_property": ["HSE06 single point with band energies (44 atoms, 3×3×3 k-mesh, bands at 8 k-points): 34 s on 32 vCPUs (AMD EPYC).", "r²SCAN+rVV10 single point with independent-particle optics (44 atoms, 36 k-points, 200 bands, k·p interpolation between the k-points): 30 s on 16 vCPUs (AMD EPYC).", "r²SCAN+rVV10 single point with independent-particle optics (44 atoms, 36 k-points, 1 k-point for the optics, 66 empty bands): 24 s on 16 vCPUs (AMD EPYC).", "Together these used 33 vCPU-minutes."]}}